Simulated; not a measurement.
{"formula": "BaWN3", "space_group": "C2", "property": "effective masses", "method": {"name": "r²SCAN without spin–orbit coupling or phonons, as the bare bands' conductivity masses, averaged over each edge's carriers at 300 K", "program": "The DFT code and BoltzTraP2 26.3.1", "known_error": "In our tests against HSE06 with spin–orbit coupling, r²SCAN's mean masses were 8% off for the electrons of 12 semiconductors and 13% off for the holes of nine, which were mostly too light."}, "notes": ["A carrier's mass is the harmonic mean over directions.", "The distance to the next band is the least at one k-point, among the states within 0.1 eV of the edge.", "Coordinates of k are in the reciprocal axes of the conventional cell."], "caution": "The crystal's structure or ground state is in some doubt; see the notes after the results.", "values": {"electron_mass_mₑ": 0.75, "electron_masses_by_direction_mₑ": {"at 18° from c": 0.35, "at 18° from the normal to the bc plane": 0.97, "along b": 8.5}, "electron_density_of_states_mass_mₑ": 1.3, "effective_density_of_conduction_states_at_300_K_per_cm3": 3.9e+19, "conduction_bottom_at": "Γ", "distance_to_the_next_conduction_band_eV": 0.77, "hole_mass_mₑ": 1.4, "hole_masses_by_direction_mₑ": {"at 4° from the normal to the bc plane": 0.67, "at 4° from c": 3.0, "along b": 4.2}, "hole_density_of_states_mass_mₑ": 2.0, "effective_density_of_valence_states_at_300_K_per_cm3": 7.1e+19, "valence_top_at": "zone-boundary point k = (1, 0, −0.5)", "distance_to_the_next_valence_band_eV": 0.33}, "structure": {"cell": {"a": 7.617, "b": 11.19, "c": 5.5, "beta": 128.35}, "sites": [["Ba", "4c", 0.2386, 0, 0.4746], ["W", "4c", 0.1869, 0.2651, 0.9206], ["N", "2a", 0, 0.1857, 0], ["N", "2b", 0, 0.3172, 0.5], ["N", "4c", 0.0985, 0.6628, 0.0277], ["N", "4c", 0.1825, 0.8993, 0.8726]], "relaxed_in": "r²SCAN", "starting_structure": "a calculated one from the Alexandria database"}, "ground_state": {"method": "r²SCAN", "program": "dft", "energy_above_hull_meV_per_atom": 77, "magnetic_order": "none"}, "notes_on_the_results": {"notes": ["The remaining notes are on the crystal's structure and ground state.", "Another structure of this formula, one from the Materials Project in space group P2_1/c, lies 40 meV per atom below the crystal.", "At its size, the gap in r²SCAN is typically 20 to 40% too narrow, by our tests, and can be under half the real one."]}, "run_times": {"this_property": ["r²SCAN single point with band energies (10 atoms, 48 k-points, bands at 92 k-points): 20 s on 4 vCPUs (Intel Xeon).", "r²SCAN single point with band energies, 4 runs (10 atoms, 48 k-points): from 18 s (bands at 301 k-points) to 24 s (bands at 320 k-points) on 16 vCPUs (Intel Xeon), summing to 81 s.", "BoltzTraP2, band interpolation and Boltzmann transport (10 atoms, 3 bands, 615 irreducible k-points): 6 s on 4 vCPUs (AMD EPYC).", "Together these used 23 vCPU-minutes."]}}